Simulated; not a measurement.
{"layers_of": "Me-amd", "formula": "C4H9N2", "series": "Only the coverage changes.", "abbreviations": {"Me-amd": "N,N'-dimethylacetamidinate, C4H9N2"}, "face": "ScSi(010)", "about": "Part of a network of reactions for the thermal atomic layer deposition of ScSi on itself. The slab was cut from the crystal at rev-vdW-DF2's lattice (a = 3.975, b = 9.870, c = 3.658 Å), and is 7.6 Å thick, with its lowest 50% of atoms held and Sc and Si outermost. In rev-vdW-DF2 it had the lowest surface energy of 26 endings of 9 low-index faces that aren't polar, each in its smallest cell, at chemical potentials midway between those of the film's equilibria with its two neighbouring solids. In rev-vdW-DF2's tests of this slab with Cl, CO and an adatom, a finer k-mesh than the energies' moved an energy of adsorption by up to 0.01 eV (0.6%), a wider cell (where the site was the same) by 0.007 eV (0.3%), and more held layers by 0.02 eV (1.1%), where the percentages are of those energies' mean size. Its low work function can bring the program's warning of density in the vacuum, but 7.5 Å more vacuum moved the energies of HN(CH₃)₂, CH₃ and Br by at most 0.001 eV (0.1% of their binding).", "method": "Plane-wave PAW DFT in our DFT code. rev-vdW-DF2 made the structures and vibrations, from starts that learned potentials proposed, and r²SCAN+rVV10, optB88-vdW and RPBE are single points on those structures. optB88-vdW is close kin to rev-vdW-DF2, so their agreement shows little. RPBE has no dispersion, so it binds large fragments too weakly, to the slab and to each other. A star marks what is adsorbed. Energies are electronic, with no zero-point energy unless they say so. PET-MAD ran with D3 dispersion. The slab is Sc32Si32, with its lowest 32 atoms held, in a cell of 1.16 nm² by 27.5 Å, with a dipole correction. Its k-mesh is 2×2 shifted for structures and 3×3 for energies, which are extrapolated from a Gaussian smearing of 0.2 eV. Each energy had a search for lower electronic states. rev-vdW-DF2's also tested for a magnet, and the other methods have spin only where it found one. Each layer is the lowest that was found with every copy whole and touching the slab, and with no atom of the slab over about 1.8 Å from its site. It has to repeat with the cell, so an order that doesn't fit is missed. Copies may not come within bonding distance, of about 1.25 single bonds, except by metal, Si or B atoms, or as bare P. Nothing here tests a layer against breaking up, or against a compound of the film. The cell holds only a few copies, and some counts can't pack evenly in it. So where the binding jumps, and by how much, depends on the cell as well as on the ligand. ", "known_errors": ["Against 9 binding energies of H, O and small molecules on Ru, Rh and Ir, derived from measurements, the mean absolute error was 0.33 eV (29% of the mean size) in rev-vdW-DF2, 0.49 (43%) in r²SCAN+rVV10, 0.33 (29%) in optB88-vdW and 0.29 (25%) in RPBE. In rev-vdW-DF2, all of them were too strong. RPBE's error is mostly that of NH₃ and two alkanes, which it binds too weakly or not at all. In rev-vdW-DF2, 7 differences between them of over 0.2 eV (0.61 on average) were 25% off, and 100% had the right sign. So rev-vdW-DF2 missed our pass mark (0.2 eV and 25%, with differences under 50% off and 85% right in sign). Trends between faces are barely tested. No measured case had a halogen, a precursor or a large ligand, or was on Mo or a compound.", "Against the 7 densest layers seen in vacuum on Ru and Rh, the mean absolute error was 0.10 of a layer (17% of the mean size) in rev-vdW-DF2, 0.14 (23%) in r²SCAN+rVV10, 0.10 (17%) in optB88-vdW and 0.08 (14%) in RPBE. Ours end where one more molecule binds by under 30 kT, partly at assumed temperatures, and Cl's and Br's were 56% and 31% too dense in rev-vdW-DF2, though slow sticking may limit the measured ones. Against 2 measured falls of binding with coverage on Ru, the mean absolute error was 0.18 eV (41% of the mean size) in rev-vdW-DF2, 0.15 (34%) in r²SCAN+rVV10, 0.18 (40%) in optB88-vdW and 0.07 (16%) in RPBE. So rev-vdW-DF2 met our pass mark (20% in the layers, and 0.2 eV and 50% in the falls). No measured case was of a large ligand, or on Mo or a compound.", "For 42 random fragments and faces, a search twice as long from another seed differed by 0.010 eV a copy on average over 216 counts (4% of their mean change with coverage), and 0.24 at worst, where no atom of the slab had moved by over 0.8 Å. Where one had, it was 0.037 eV a copy on average over 69 counts (11% of their mean change with coverage), and 0.23 at worst.", "In 54 random cases with no spin in the narrower cells, VASP's r²SCAN+rVV10 gave the changes in a copy's mean energy with coverage within 0.011 eV of this program's on average (2.4% of their mean size), and 0.05 eV at worst."], "search": "At each count the learned potential PET-MAD began 48 to 96 relaxations, of ordered and random arrangements and of changes to the lowest. Another learned potential also ranked the lowest, with short anneals. DFT relaxed up to 4 of each count, and a lower one may exist.", "reaction": "4 CH4(g) + 2 NH3(g) → Me-amd* + 6.5 H2(g)", "how_to_read": "A further copy's energy is the mean for those added since the row before. Structures have z from the clean slab's highest atom, and leave out H. Distances between copies leave out H.", "clean_face_in_rev-vdW-DF2": {"sides_Å": [[10.8, 0.0], [-0.9, 10.77]], "repeats_of_its_smallest_cell": 8, "work_function_eV": 2.93, "highest_atoms_Å": "Si 6.81 7.40 -2.08; Si 1.41 7.40 -2.08; Si 4.34 4.71 -2.08; Si 7.26 2.02 -2.08; Si 9.74 4.71 -2.08; Si 1.86 2.02 -2.08; Si 3.89 10.10 -2.08; Si 9.29 10.10 -2.08; Si 5.58 6.06 -0.42; Si 0.17 6.06 -0.42; Si 3.10 3.37 -0.42; Si 6.02 0.67 -0.42; Si 8.50 3.37 -0.42; Si 0.62 0.67 -0.42; Si 2.65 8.75 -0.42; Si 8.05 8.75 -0.42; Sc 8.28 6.06 0.00; Sc 2.87 6.06 0.00; Sc 5.80 3.37 0.00; Sc 8.72 0.67 0.00; Sc 0.40 3.37 0.00; Sc 3.32 0.67 0.00; Sc 5.35 8.75 0.00; Sc -0.05 8.75 0.00"}, "layers": [{"copies": 1, "per_nm²": 0.9, "each_further_copy_eV": {"rev-vdW-DF2": 2.0, "r²SCAN+rVV10": 2.48, "optB88-vdW": 1.77, "RPBE": 3.73, "range": "1.96 eV, 79% of their mean size (0.71 eV without RPBE)", "signs": "agree"}, "in_rev-vdW-DF2": {"copies_by_their_bonds": {"N to 1 Sc (×2)": 1}, "bonds_to_the_slab_Å": {"N–Sc": "2.17"}, "mean_bader_charge_e": -0.76, "work_function_eV": 2.52, "largest_move_of_a_slab_atom_Å": 0.17, "structure_Å": "C 8.23 11.87 2.98; N 7.38 10.94 2.24; C 6.60 10.08 2.91; C 6.59 10.04 4.42; N 5.82 9.23 2.24; C 4.99 8.31 2.99"}}, {"copies": 2, "per_nm²": 1.7, "each_further_copy_eV": {"rev-vdW-DF2": 1.85, "r²SCAN+rVV10": 2.34, "optB88-vdW": 1.56, "RPBE": 3.83, "range": "2.27 eV, 95% of their mean size (0.78 eV without RPBE)", "signs": "agree"}, "mean_of_all_copies_eV": {"rev-vdW-DF2": 1.92, "r²SCAN+rVV10": 2.41, "optB88-vdW": 1.66, "RPBE": 3.78}, "in_rev-vdW-DF2": {"copies_by_their_bonds": {"N to 1 Sc (×2)": 2}, "bonds_to_the_slab_Å": {"N–Sc": "2.18"}, "to_the_nearest_other_copy_Å": "3.90", "mean_bader_charge_e": -0.76, "work_function_eV": 2.27, "largest_move_of_a_slab_atom_Å": 0.17, "structure_Å": "C 8.58 6.57 2.98; N 7.79 5.59 2.25; C 7.02 4.73 2.91; C 6.96 4.73 4.43; N 6.27 3.84 2.25; C 5.47 2.89 3.00; C 8.13 11.95 2.98; N 7.33 10.98 2.25; C 6.56 10.12 2.91; C 6.50 10.12 4.43; N 5.82 9.23 2.25; C 5.02 8.27 3.00"}}, {"copies": 3, "per_nm²": 2.6, "each_further_copy_eV": {"rev-vdW-DF2": 1.91, "r²SCAN+rVV10": 2.39, "optB88-vdW": 1.6, "RPBE": 4.13, "range": "2.53 eV, 101% of their mean size (0.79 eV without RPBE)", "signs": "agree"}, "mean_of_all_copies_eV": {"rev-vdW-DF2": 1.92, "r²SCAN+rVV10": 2.41, "optB88-vdW": 1.64, "RPBE": 3.9}, "in_rev-vdW-DF2": {"copies_by_their_bonds": {"N to 1 Sc (×2)": 3}, "bonds_to_the_slab_Å": {"N–Sc": "2.18 to 2.19"}, "to_the_nearest_other_copy_Å": "3.47 to 3.48", "mean_bader_charge_e": -0.76, "work_function_eV": 2.11, "largest_move_of_a_slab_atom_Å": 0.2, "structure_Å": "C 5.69 3.83 3.00; N 6.47 2.87 2.23; C 7.28 2.03 2.90; C 7.27 2.08 4.41; N 8.07 1.18 2.24; C 8.85 0.20 2.99; C 3.21 6.69 3.02; N 2.47 5.69 2.26; C 1.71 4.80 2.91; C 1.69 4.75 4.43; N 0.95 3.94 2.23; C 0.11 3.01 2.97; C -0.39 8.12 3.02; N 0.35 9.12 2.26; C 1.11 10.01 2.91; C 1.14 10.05 4.43; N 1.87 10.87 2.23; C 2.71 11.80 2.97"}}, {"copies": 4, "per_nm²": 3.4, "each_further_copy_eV": {"rev-vdW-DF2": 1.92, "r²SCAN+rVV10": 2.33, "optB88-vdW": 1.56, "RPBE": 4.76, "range": "3.20 eV, 121% of their mean size (0.77 eV without RPBE)", "signs": "agree"}, "mean_of_all_copies_eV": {"rev-vdW-DF2": 1.92, "r²SCAN+rVV10": 2.39, "optB88-vdW": 1.62, "RPBE": 4.11}, "in_rev-vdW-DF2": {"copies_by_their_bonds": {"N to 1 Sc (×2)": 4}, "bonds_to_the_slab_Å": {"N–Sc": "2.18 to 2.19"}, "to_the_nearest_other_copy_Å": "3.21 to 3.23", "mean_bader_charge_e": -0.75, "work_function_eV": 2.02, "largest_move_of_a_slab_atom_Å": 0.21, "structure_Å": "C 5.56 3.72 3.00; N 6.45 2.84 2.24; C 7.27 2.02 2.91; C 7.23 2.03 4.43; N 8.09 1.19 2.25; C 8.96 0.27 2.99; C 3.19 6.53 2.98; N 2.39 5.58 2.24; C 1.62 4.72 2.90; C 1.62 4.74 4.42; N 0.87 3.85 2.23; C 0.12 2.84 2.95; C -0.30 8.21 2.94; N 0.43 9.23 2.22; C 1.17 10.11 2.90; C 1.17 10.13 4.41; N 1.93 10.98 2.23; C 2.72 11.93 2.97; C 5.11 9.15 2.98; N 5.99 8.25 2.25; C 6.81 7.42 2.91; C 6.85 7.41 4.43; N 7.63 6.59 2.25; C 8.50 5.70 3.02"}}, {"copies": 5, "per_nm²": 4.3, "each_further_copy_eV": {"rev-vdW-DF2": 6.79, "r²SCAN+rVV10": 7.21, "optB88-vdW": 6.54, "RPBE": 10.21, "range": "3.67 eV, 48% of their mean size (0.67 eV without RPBE)", "signs": "agree"}, "mean_of_all_copies_eV": {"rev-vdW-DF2": 2.89, "r²SCAN+rVV10": 3.35, "optB88-vdW": 2.61, "RPBE": 5.33}, "in_rev-vdW-DF2": {"copies_by_their_bonds": {"C to 1 Sc; H to 1 Sc; N to 1 Sc (×2)": 4, "C to 1 Sc; H to 1 Sc; N to 1 Sc": 1}, "bonds_to_the_slab_Å": {"C–Sc": "2.60 to 2.70", "H–Sc": "2.19 to 2.29", "N–Sc": "2.10 to 2.36"}, "to_the_nearest_other_copy_Å": "2.60 to 3.01", "mean_bader_charge_e": -0.72, "work_function_eV": 2.42, "largest_move_of_a_slab_atom_Å": 0.58, "structure_Å": "C 7.34 2.50 5.41; N 7.55 2.06 4.05; C 8.24 0.97 3.86; C 8.70 0.15 5.07; N 8.62 0.57 2.61; C 9.61 -0.49 2.64; C 3.09 6.41 2.75; N 2.18 5.45 2.16; C 1.26 4.83 2.90; C 1.16 5.09 4.39; N 0.40 3.99 2.31; C -0.63 3.33 3.10; C -0.15 7.97 2.69; N 0.77 8.97 2.21; C 1.69 9.46 3.06; C 1.64 9.08 4.54; N 2.62 10.30 2.63; C 3.48 10.89 3.66; C 5.26 8.98 2.81; N 6.09 8.06 2.10; C 6.89 7.28 2.81; C 6.79 7.22 4.33; N 7.81 6.55 2.19; C 8.66 5.74 3.03; C 5.90 4.15 2.59; N 4.91 3.26 2.05; C 3.90 2.86 2.83; C 3.93 3.27 4.29; N 2.98 2.06 2.33; C 1.86 1.68 3.15"}}], "denser_layers": "The search stopped once further copies bound over 3.5 eV more weakly than a lone one on PET-MAD. Beyond 4 in the cell further copies bind over 3.5 eV more weakly than a lone one in rev-vdW-DF2, so those rows are forced packings. A real layer may saturate well before that.", "whether_the_methods_agree_on_further_copies": {"margin_eV": 0.05, "on_each_member's_sign": {"agree": 5, "disagree": 0}, "on_each_pair's_order": {"agree": 4, "disagree": 4, "too_close_to_tell": 2}}, "run_times": ["a search for a fragment's layers with the learned potential PET-MAD (139 atoms): 1,694 s on 16 vCPUs (AMD EPYC).", "anneals by molecular dynamics, and relaxations with a learned potential, and not DFT, 5 runs (79 to 139 atoms): 34 to 122 s each on one shared H100.", "relaxations with a learned potential, and not DFT, 5 runs (79 to 139 atoms): 1 to 3 s each on one shared H100.", "rev-vdW-DF2 relaxation of a slab in our DFT code, 19 runs (64 to 139 atoms): 66 to 581 s each on 16 vCPUs (AMD EPYC, Intel Xeon).", "rev-vdW-DF2 single point on a slab in our DFT code, with a search for lower electronic states, 7 runs (64 to 139 atoms): 44 to 879 s each on 16 vCPUs (Intel Xeon).", "r²SCAN+rVV10 single point on a slab in our DFT code, with a search for lower electronic states, 6 runs (64 to 139 atoms): 135 to 309 s each on 16 vCPUs (AMD EPYC, Intel Xeon).", "optB88-vdW single point on a slab in our DFT code, with a search for lower electronic states, 6 runs (64 to 139 atoms): 33 to 96 s each on 16 vCPUs (AMD EPYC, Intel Xeon).", "RPBE single point on a slab in our DFT code, with a search for lower electronic states, 6 runs (64 to 139 atoms): 30 to 135 s each on 16 vCPUs (AMD EPYC, Intel Xeon)."]}